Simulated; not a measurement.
{"formula": "Sc2Mg2CuAuZn2", "space_group": "P-4m2", "property": "Mössbauer parameters", "of": {"nucleus": "197Au"}, "method": {"name": "r²SCAN", "program": "dft", "known_error": "In our tests on ten salts, and no alloy, its splittings missed the measured ones by 0.4 mm/s on average, and by as much where they were small."}, "notes": ["The parameters are for atoms at rest. They are calculated with harder PAW data than usual. Velocities are for the γ ray of 77.3 keV. The splitting has the sign of eQVzz, for the ground level's tabulated quadrupole moment Q of +547 mb (Stone, IAEA, INDC(NDS)-0833, 2021).", "Spin–orbit coupling is left out, which can move the gradients at and beside Au. In our tests it moved some heavy elements' by next to nothing, and Bi's in Bi₂Se₃ by over half.", "The line was fitted to shifts from −1.47 to +2.45 mm/s, so one outside that range may be further off."], "values": {"sites": {"Au": {"isomer_shift_mm_per_s": null}}}, "structure": {"cell": {"a": 4.598, "c": 6.543}, "sites": [["Sc", "2g", 0, 0.5, 0.2436], ["Mg", "2g", 0, 0.5, 0.7554], ["Cu", "1a", 0, 0, 0], ["Au", "1c", 0.5, 0.5, 0.5], ["Zn", "1b", 0.5, 0.5, 0], ["Zn", "1d", 0, 0, 0.5]], "relaxed_in": "r²SCAN", "starting_structure": "a calculated one from the Open Quantum Materials Database"}, "ground_state": {"method": "r²SCAN", "program": "dft", "energy_above_hull_meV_per_atom": 24, "magnetic_order": "none"}, "notes_on_the_results": {"notes": ["At Au the isomer shift comes out as +5.48 mm/s.", "At Au the calculation gives a quadrupole splitting of 0.00 mm/s, from Vzz = −0.045 along c and η = 0 (a coarser mesh of k-points changes it by 0.01 mm/s), with Vzz in 10²¹ V/m². The mesh changes the quadrupole splitting by more than its size, so it isn't given as a value.", "By Löwdin's projections, Au's d orbitals hold 9.68 electrons, and dxy + dx²−y² − (dxz + dyz)/2 − dz² is 0.00, with z along the axis of Vzz. These counts move charge from anions to cations, so they compare only between sites with like neighbours, and to about 0.03 electron. A positive imbalance makes Vzz more positive, but uneven p orbitals, which aren't counted, often outweigh it.", "The isomer shift is against a source in Pt, from the density at the nucleus by a straight line that is fitted to the measured shifts of 12 sites. It misses those by nearly a fifth of their range, so the shift isn't given as a value."]}, "run_times": {"this_property": ["r²SCAN single point with electric field gradients (8 atoms, 2,916 k-points, 800 eV cutoff): 70 s on 16 vCPUs (AMD EPYC).", "r²SCAN single point with electric field gradients (8 atoms, 1,372 k-points, 800 eV cutoff): 2.1 min on 4 vCPUs (AMD EPYC).", "r²SCAN single point (8 atoms, 640 k-points): 47 s on 4 vCPUs (AMD EPYC).", "Together these used 30 vCPU-minutes."]}}